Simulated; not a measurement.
{"film": "amorphous In–Ga oxide (In:Ga = 1:5)", "defect": "two H in an oxygen vacancy", "method": "Plane-wave PAW DFT in VASP 6.6.1, with the potentials In_d, Ga_d_GW, Zn, O and H, at 450 eV, in a periodic amorphous cell of about 72 metal atoms, made self-consistent at the one k-point (¼, ¼, ¼). Each run begins with a rough one in PBEsol, which in a charged cell gives a BRMIX warning, as it starts from neutral atoms. Every run is a single point at a structure that r²SCAN relaxed in our DFT code, in a cell that a learned potential had quenched. A defect's structure is a minimum from a search about one site. It needn't be the lowest there, nor its charge the stable one. The cell has one defect for about 100 O, and a uniform background cancels any charge. Its O are matched to the perfect film's by the least movement, which also names any vacant site, and a distance from the defect is from the nearest of that site and its H. r²SCAN and LAK are meta-GGAs, and HSE06 is a screened hybrid. A quadrupole coupling, as NMR sees it, is C_Q = eQV_zz/h, where V_zz is the largest principal value in size of the electric field gradient at the nucleus, with the atoms at rest and no spin. η is that tensor's asymmetry, from 0 to 1, and near 1 the sign of C_Q means little. Q is 2.85783 for ²H, −25.58 for ¹⁷O, 772 for ¹¹⁵In, 107 for ⁷¹Ga and 122 for ⁶⁷Zn, in mb (Pyykkö, Mol. Phys. 116, 1328, 2018), the last good to 8%. The cores are frozen, so their polarisation is left out. The atoms described are any H, any hydroxyl's O, the nearest metal to any H on metal and, where electrons are trapped, the nearby metal or pair of metals whose spheres gain most s electrons in r²SCAN. Beside an H, those must also match the metals that hold the electrons in our DFT code. If that leaves no O or no metal, the most changed one is added, which is that within 4 Å whose 1s level the defect moves most, up or down. In, Ga and Zn count as bonded to O within 2.65, 2.35 and 2.5 Å, and to H within 2.45, 2.2 and 2.25, and H to O within 1.3.", "film's_making": "The film is modelled by 8 cubic, periodic and stoichiometric cells of 180 atoms, with no surface and no hydrogen of their own. A learned potential cooled each from a melt, at 10 K/ps from 1,900 to 700 K, at no pressure. r²SCAN relaxed the cells to zero pressure, though a cube keeps a shear stress of about 1 GPa, and aged them: it put a vacancy (neutral, and +2) or a proton at each O, or a hydride beside each metal atom, relaxed, undid that and relaxed again, and kept any form that was over 0.04 eV lower with no O–O or metal–metal bond. A wider search can still find lower ones. A sputtered or ALD film isn't made so, and its structure may differ.", "known_errors": "Against PySCF's r²SCAN with all electrons in 11 small molecules, the gradients at In, Ga and Zn were on average 10 to 12% too small with the usual potentials, and 2 to 4% with semicore ones, which free the next s and p shells. With either they were about 4% too small at O, and 3% too large at H. In four cells of amorphous InGaZnO₄, semicore potentials raised In's by 10%, Ga's by 9% and Zn's by 4%. No value here is corrected for that. In five defects' cells with the usual potentials, a cutoff of 600 eV or four k-points moved an element's in r²SCAN by under 1% on average. No larger cell was tried, and no second code has repeated a film.", "lab_check": "Against seven measured couplings of Zn, Ga and O in crystalline oxides and hydroxides, r²SCAN's median miss was 20%, which misses our bar of 15%, LAK's 20% and HSE06's 18%. r²SCAN's were 20 to 26% too small at three Ga, 43% at the one Zn, and up to 17% too large at three O. With semicore potentials, which we tried afterwards, its median miss was 18%. We found none at In or H, or in a film.", "series": "Quadrupole couplings: pairs of H in oxygen vacancies in amorphous In–Ga oxide (In:Ga = 1:5)", "cell": {"name": "cell 4, site 140", "atoms_with_no_defect": "In12 Ga60 O108", "side_Å": 13.06, "film's_density_g/cm³": 5.5}, "charge": "0", "hydrogen_is": "two H on metals", "metals_about_the_vacant_site_in_the_perfect_film": "Ga3", "atoms_within_4_Å_of_the_defect_or_described_below,_by_their_numbers_in_this_cell,_xyz_in_Å": "the vacant site: 0.73 0.00 -0.23; H 179: 0.00 0.00 0.00; H 180: 2.19 0.39 -0.15; Ga 23: 2.25 0.12 -1.70; Ga 15: 0.32 0.56 1.55; Ga 40: -0.48 -1.49 -0.60; O 159: 1.02 -0.85 -2.64; Ga 66: 4.76 -0.14 -0.20; O 117: 3.95 -0.67 -1.78; O 91: 2.47 1.84 -2.37; O 127: 0.96 -2.61 -0.75; O 126: -1.37 0.32 2.29; O 151: -1.19 -2.17 1.07; O 164: -1.75 -1.08 -1.86; O 137: 0.50 2.35 1.52; O 140: 1.50 -0.49 2.52; O 131: 4.17 -1.57 0.83; O 139: 4.85 1.47 0.69; Ga 29: 3.05 -1.45 2.30; Ga 37: 3.71 2.65 1.52; O 81: 2.60 3.55 0.37; O 143: -1.48 2.82 -0.86; Ga 48: 2.58 3.48 -1.48; O 154: 2.70 1.98 2.91; Ga 54: -1.61 -1.53 2.87; O 157: -0.41 1.27 -3.56; Ga 17: -3.13 2.03 -0.78; Ga 44: 1.56 -3.68 0.61; Ga 59: 1.31 -2.72 -2.95; Ga 34: -1.96 0.26 -3.40; In 3: -1.07 3.65 1.05", "about_this_form": ["The perfect film here is a lower form of the cell, to which the search for this defect led."], "nuclei": [{"nucleus": "²H of atom 179", "is": "an H on metal", "neighbours_(and_how_many_O_each_metal_has)": "Ga at 1.68 Å (3 O), Ga at 1.68 Å (3 O); nearest O at 2.68 and 2.70 Å; H at 2.23 Å", "C_Q_MHz": {"r²SCAN": 0.086, "LAK": 0.089, "HSE06": 0.089}, "η": {"r²SCAN": 0.25, "LAK": 0.24, "HSE06": 0.25}}, {"nucleus": "²H of atom 180", "is": "an H on metal", "neighbours_(and_how_many_O_each_metal_has)": "Ga at 1.58 Å (3 O); nearest O at 2.62 and 2.67 Å; H at 2.23 Å", "C_Q_MHz": {"r²SCAN": 0.071, "LAK": 0.074, "HSE06": 0.072}, "η": {"r²SCAN": 0.13, "LAK": 0.13, "HSE06": 0.13}}, {"nucleus": "¹⁷O of atom 117", "is": "the most changed O within 4 Å", "neighbours_(and_how_many_O_each_metal_has)": "Ga at 1.85 Å (4 O), Ga at 1.87 Å (3 O), Ga at 1.92 Å (4 O)", "from_the_defect_Å": 2.62, "in_the_perfect_film": "Ga at 1.84 Å (4 O), Ga at 1.86 Å (4 O), Ga at 1.97 Å (4 O)", "moved_from_there_Å": 0.46, "in_the_perfect_film_in_r²SCAN": {"C_Q_MHz": 6.86, "η": 0.13}, "C_Q_MHz": {"r²SCAN": 5.48, "LAK": 5.1, "HSE06": 5.68}, "η": {"r²SCAN": 0.25, "LAK": 0.28, "HSE06": 0.25}}, {"nucleus": "⁷¹Ga of atom 15", "is": "the nearest metal to an H on metal", "neighbours": "O at 1.80, 1.85 and 1.86 Å; H at 1.68 Å; nearest metal Ga at 3.08 Å", "from_the_defect_Å": 1.68, "in_the_perfect_film": "O at 1.80, 1.86, 1.87 and 1.87 Å; nearest metal Ga at 3.06 Å", "moved_from_there_Å": 0.17, "in_the_perfect_film_in_r²SCAN": {"C_Q_MHz": 14.1, "η": 0.83}, "C_Q_MHz": {"r²SCAN": 15.8, "LAK": 15.9, "HSE06": 16.9}, "η": {"r²SCAN": 0.93, "LAK": 0.93, "HSE06": 0.92}}, {"nucleus": "⁷¹Ga of atom 23", "is": "the nearest metal to an H on metal", "neighbours": "O at 1.83, 1.86 and 1.87 Å; H at 1.58 Å; nearest metal Ga at 2.93 Å", "from_the_defect_Å": 1.58, "in_the_perfect_film": "O at 1.81, 1.83, 1.86 and 1.89 Å; nearest metal Ga at 2.96 Å", "moved_from_there_Å": 0.34, "in_the_perfect_film_in_r²SCAN": {"C_Q_MHz": -15.5, "η": 0.44}, "C_Q_MHz": {"r²SCAN": -19.4, "LAK": -19.3, "HSE06": -19.9}, "η": {"r²SCAN": 0.16, "LAK": 0.17, "HSE06": 0.17}}], "other_atoms_within_4_Å": {"columns": "the atom (and its neighbours), its distance from the defect in Å, C_Q in MHz in the perfect film in r²SCAN, the same here in r²SCAN, LAK and HSE06, and η here in r²SCAN", "rows": ["Ga 40 (3 O and 1 H, was 4 O) 1.68 -20.7 -23.5 -23.7 -24.8 0.62", "O 159 (Ga3) 2.58 4.18 4.01 -3.87 4.13 0.99", "Ga 66 (4 O) 2.62 17.7 23.2 23.2 23.8 0.45", "O 91 (Ga3) 2.67 6.37 5.56 5.13 5.79 0.13", "O 127 (Ga3) 2.68 5.85 5.19 4.85 5.42 0.78", "O 126 (Ga3) 2.68 3.91 3.67 3.43 3.79 0.49", "O 151 (Ga3) 2.70 6.20 6.00 5.69 6.16 0.33", "O 164 (Ga3) 2.77 7.04 7.08 6.69 7.27 0.58", "O 137 (InGa2) 2.84 5.16 5.48 5.22 5.58 0.68", "O 140 (InGa2) 2.89 6.75 7.01 6.66 7.18 0.60", "O 131 (Ga3) 2.95 7.07 6.84 6.48 7.00 0.15", "O 139 (InGa2) 2.99 5.51 5.35 4.94 5.61 0.71", "Ga 29 (4 O) 3.18 -20.1 -19.8 -19.6 -20.4 0.66", "Ga 37 (4 O) 3.19 -9.8 9.5 9.5 9.9 0.74", "O 81 (Ga3) 3.22 6.91 6.83 6.46 6.99 0.27", "O 143 (In2Ga) 3.30 5.56 5.57 5.06 5.88 0.39", "Ga 48 (4 O) 3.39 18.7 19.7 19.6 20.2 0.71", "O 154 (Ga3) 3.48 5.46 5.20 4.96 5.30 0.56", "Ga 54 (5 O) 3.63 11.9 12.5 12.4 12.8 0.47", "O 157 (InGa2) 3.74 5.58 6.07 5.66 6.32 0.40", "Ga 17 (4 O) 3.81 -15.5 -14.5 -14.5 -15.2 0.44", "Ga 44 (4 O) 3.87 27.0 23.9 23.9 24.6 0.40", "Ga 59 (5 O) 3.90 -28.5 -25.5 -25.6 -26.6 0.55", "Ga 34 (5 O) 3.94 12.5 -14.4 -14.6 -15.0 0.81", "In 3 (5 O) 3.94 101 101 100 107 0.57"]}, "run_times": ["r²SCAN ground state, with core levels and field gradients, in VASP, 2 runs (180 to 181 atoms): 544 to 1,061 s each on 16 vCPUs (AMD EPYC).", "LAK ground state, with core levels and field gradients, in VASP (181 atoms): 759 s on 16 vCPUs (Intel Xeon).", "HSE06 ground state, with core levels and field gradients, in VASP (181 atoms): 3,657 s on 16 vCPUs (Intel Xeon)."]}